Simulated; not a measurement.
{"formula": "LaSb3", "space_group": "C2/m", "property": "Mössbauer parameters", "of": {"nucleus": "121Sb"}, "method": {"name": "r²SCAN+rVV10", "program": "dft", "known_error": "In our tests its isomer shifts missed 16 measured ones by 0.5 mm/s on average, and its quadrupole couplings missed 83 measured ones of various elements, three of them Sb's, by 10% in the median."}, "notes": ["The parameters are for atoms at rest. Velocities are for the γ ray of 37.13 keV. The coupling is eQVzz, for the ground level's tabulated quadrupole moment Q of −543 mb (Stone, IAEA, INDC(NDS)-0833, 2021). A site's number counts its element's sites in the structure's order.", "The isomer shift is against InSb, from the density at the nucleus by a straight line that is fitted to the measured shifts of 16 sites. In our tests that line put InSb itself at +0.47 mm/s, and not at zero. How well it ranks similar crystals hasn't been tested.", "Spin–orbit coupling is left out, which can move the gradients at and beside Sb. In our tests it moved some heavy elements' by next to nothing, and Bi's in Bi₂Se₃ by over half."], "values": {"sites": {"Sb1": {"isomer_shift_mm_per_s": -1.61, "quadrupole_coupling_mm_per_s": 10.92, "Vzz_1e21_V_per_m2": -24.9, "asymmetry": 0.36, "Vzz_axis": "at 71° to its shortest bond (to Sb)"}, "Sb2": {"isomer_shift_mm_per_s": -1.19, "quadrupole_coupling_mm_per_s": 15.52, "Vzz_1e21_V_per_m2": -35.4, "asymmetry": 0.23, "Vzz_axis": "at 85° to its shortest bond (to Sb)"}}, "mean_isomer_shift_mm_per_s": -1.33}, "structure": {"cell": {"a": 9.962, "b": 8.477, "c": 6.032, "beta": 109.85}, "sites": [["La", "4i", 0.1743, 0, 0.3129], ["Sb", "4i", 0.486, 0, 0.7545], ["Sb", "8j", 0.1317, 0.1974, 0.777]], "relaxed_in": "r²SCAN+rVV10", "starting_structure": "a calculated one from the Alexandria database"}, "ground_state": {"method": "r²SCAN+rVV10", "program": "dft", "energy_above_hull_meV_per_atom": 61, "magnetic_order": "none"}, "notes_on_the_results": {"notes": ["By Löwdin's projections, Sb1's valence shell holds 1.69 s and 3.24 p electrons, of which the p orbital along the axis of Vzz holds 1.25 electrons, and the two across it 0.99 each on average; Sb2's valence shell holds 1.68 s and 3.43 p electrons, of which the p orbital along the axis of Vzz holds 1.38 electrons, and the two across it 1.02 each on average. These counts move charge from anions to cations, so they compare only between sites with like neighbours, and to about 0.03 electron. In our tests such counts followed large changes of a gradient, but not always those of about 10%. In a few test crystals an s electron was worth about −19 mm/s of shift, and a p electron +1."]}, "run_times": {"this_property": ["r²SCAN+rVV10 single point with electric field gradients, 2 runs (8 atoms): 15 s (800 k-points) and 19 s (1,764 k-points) on 16 vCPUs (AMD EPYC).", "r²SCAN+rVV10 single point (8 atoms, 400 k-points): 22 s on 16 vCPUs (Intel Xeon).", "Together these used 15 vCPU-minutes."]}}